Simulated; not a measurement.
{"film": "NiAl", "face": "NiAl(100)", "precursor": "Ni(Me-amd)2", "co_reactants": ["AlCl3", "H2"], "abbreviations": {"HMe-amd": "N,N'-dimethylacetamidine, C4H10N2", "Me-amd": "N,N'-dimethylacetamidinate, C4H9N2"}, "about": "A calculated cycle of thermal atomic layer deposition (ALD), in growth on one face of the film itself, so it says nothing of nucleation on another material. Its values are calculated, and use a measurement only where they say so. The precursor and the process may never have been tried, and volatility wasn't calculated. * marks an adsorbed species, (g) a gas and (s) a solid. Formulas show which atoms are joined, and no multiple bonds.", "caveat": "In rev-vdW-DF2's tests of this slab with Cl, CO and an adatom, a finer k-mesh than the energies' moved an energy of adsorption by up to 0.02 eV (1.4%), a wider cell (where the site was the same) by 0.007 eV (0.4%), and more held layers by 0.03 eV (1.9%), where the percentages are of those energies' mean size.", "series": ["Thermal ALD on NiAl(100) with AlCl3 and then H2, in which the metal's precursor changes", "Thermal ALD on NiAl(100) from Ni(Me-amd)2, in which the co-reactant changes", "Thermal ALD from Ni(Me-amd)2 and AlCl3 and then H2, in which the film or its face changes"], "conditions": "Ni(Me-amd)2 at 10 Pa for 2 s, then AlCl3 at 100 Pa for 10 s, then H2 at 100 Pa for 10 s, each followed by 5 s in vacuum. Single AlCl3 units are in equilibrium with larger molecules, which are taken to land as such units with no barrier.", "method": {"slab": "The slab was cut from the crystal at rev-vdW-DF2's lattice (a = 2.881 Å), and is 8.6 Å thick, with its lowest 57% of atoms held and Al outermost. In rev-vdW-DF2 its surface energy is 26% above that of the lowest face that was tried, (110), at chemical potentials midway between those of the film's equilibria with its two neighbouring solids.", "dft": "Plane-wave PAW DFT in our DFT code. Each adsorbed fragment and each step was calculated alone on a slab about 11 to 14 Å wide. Learned potentials proposed poses and paths, and rev-vdW-DF2 gave the structures and the adsorbates' harmonic vibrations. r²SCAN+rVV10, optB88-vdW and RPBE are single points on those. optB88-vdW is close kin to rev-vdW-DF2, so their agreement shows little. RPBE has no dispersion, and can leave a molecule unbound on those structures, which acts as a false barrier to its landing, so its kinetics means little for bulky precursors.", "network": "The steps were listed by rule: the loss of each ligand, the scissions of small fragments, chosen transfers of H and of ligands, and the ways to volatile products. A step outside that list may be faster. A metal complex or silane that any of our cycles doses is taken only in the pose in which it lands, even where a step makes it on the face. Some have a form that is lower by 0.2 to about 2 eV, so such a step can be far too slow. A larger ligand breaks down only by the one or two routes that a rough search with the learned potential PET-MAD found easiest, and takes H in one order. That choice matters: for one Ru precursor, adding other cycles' carbon fragments cut the growth 7 to 600 times, and the precursor's own deposition thousands of times. The co-reactant by itself runs on all this cycle's steps, which depend on the precursor's ligands, so its own deposit, and whether growth counts as self-limited, can differ greatly between cycles on one face.", "rates": "Harmonic transition-state theory, on the adsorbates' own modes less a saddle's lowest, with those under 50 cm⁻¹ raised to that, and ideal gases with their full entropy. There's no tunnelling, and equivalent paths count once. Diffusion and a molecule's landing in its adsorbed state are assumed to have no barrier. An atom joins or leaves a solid, with no barrier, as a bare adatom. On a flat face a lone one usually lies well above the solid, so the last ligand may leave more easily at a real step or island. A metal atom can also do so with one of the face's O, as at a kink, and in a further run with one halogen. Either can give etching, which may or may not be real. Where DFT's layers of a compound film's own elements, or of Al or Zn, gather into islands, atoms also pass straight between those and the solids, which can speed etching as well as growth, though a step's values are a lone adatom's. Other atoms first have to leave theirs.", "simulation": "Our own mean-field rate equations, with 15 sites a nm² and nothing fitted to measurements, ran from the clean face for up to 100 cycles. Residues can go on building up for thousands, so even a growth that isn't marked as still changing may later fall, or stop. By-products never return, one with a metal, Si or B but no C or H leaves no faster than its vapour pressure in that functional allows (where it isn't also a reactant, and the calculated solids and 100 Pa of O2 can make it up; RPBE's is often many powers of ten above the others', and can give false etching), and the face keeps its structure. In a cycle, residues stay on top and block the face, and a solid that their chemical potentials favour is only noted. The precursor was also run by itself, on the steps that all its cycles on this face share, and once more with its metal's carbides, nitrides, oxides and phosphides free to grow and one atomic layer of the film within reach. Any carbon of its own can also become graphite, with no barrier, in a third such run, and in no other. In those three its own O, and its N except on a nitride, are crowded as its other fragments are. No other solid has a surface of its own, so the model can miss the growth of an oxide that ends a real window. The cycles ended sooner only where they repeated exactly, or were very slow to integrate. Any others are marked as still changing if their deposit varied by over 5% plus 0.005 atoms a nm² in the last 30, unless they swing. A swing's mean can depend on the time steps. The metal and each calculated compound of the film's two elements can grow, with no barrier to nucleation or to mixing, though a bare metal atom reaches a compound only through its pure solid, and one atomic layer of the earlier film can react in each cycle, or in the whole of a reactant's run by itself. Many windows rest on that depth. Bare foreign adatoms that are under 1e-20 a site name no solid, unless the face also holds islands of them, or bare carbon chains.", "crowding": "A fragment's binding weakens as in DFT's layers of it, or of one with the same two or more atoms other than H, and steeply beyond the densest, which a small cell can make too sharp for a large ligand. Any other, and NH3, is raised by the layer's spreading pressure times its van der Waals footprint, and if it's volatile by at most its binding. Any attraction in DFT's layers is left out, unless single atoms gather into islands. A gas with a calculated vapour pressure counts as volatile above 1e-4 Pa, a sharp switch that can itself start or stop the growth. Only this cycle's own layers lend their curves, so another cycle on this face may crowd the same fragment differently. A molecule that may lie on top of the layer takes almost no room, so one that evaporates slowly can pile up past a layer. A metal complex's saddle is raised as its reactants are, and any other by the mean of its two sides. There are no hydrogen bonds between unlike species, so NH3 and H2O are hindered too much. In 5678 of our rev-vdW-DF2 calculations of a fragment or a saddle in a layer of another, made after this rule was chosen, the mean rise was 0.52 eV, and 0.80 eV by this rule, whose mean error was 0.50 eV (77% of the rises' mean size). 40% of those layers were of O, CO, Cl or F, and 75% on pure metals. A full layer can jam, since a step's products need their whole size in it, which can give a false lack of growth. Growth can be very sensitive to those sizes: making one residue 7% smaller cut one cycle's a hundredfold, and giving fragments that differ only in H their own sizes, in place of one, moved some onsets by over 200 K, in several functionals alike. The model also assumes that H crowds only H, that bare metal atoms crowd only each other, that a co-reactant's own O, N, halogen, Si, B, Al or Zn species crowd only each other (but for O beside a halide or oxide precursor), and that all the rest crowd each other. In DFT's layers those groups do crowd each other. The assumption stands in for a real layer's defects and for reactions on top of it, so the groups' amounts can add up to more than a real face holds. One further run has a single group. Where a layer was calculated in two cells, and its lone fragment binds more strongly in the wider one than in the narrower, that gain is left out, as is any smaller repulsion."}, "checks_against_measurements": ["This model missed our pass mark against published processes (70% of each outcome right, and temperatures within 50 K, better than guessing their median and 75% in order). So did an earlier version, whose cases guided its changes. It ran at its own doses, on flat faces, and is fitted to no case, but wasn't built blind to any. Growth counted, self-limited or not, at any temperature that the paper tried, unless one foreign solid stayed favoured. The figures are rev-vdW-DF2's. Its new cases are too few for a pass. Of 6 processes that grew the metal, it grew it in 3, but all of those are just old cases with one more dose. In 6 that grew an oxide or a nitride, it grew no metal, but nothing else either. Many of the published ones are only upper bounds, and one is disputed. On the old cases, which are no test of the changes, it grew the metal in 19 of the 24 that did (RPBE in 4, and rev-vdW-DF2 in 2 if every adsorbate crowds every other), and wrongly in 3 of the 11 that didn't. It was off by 78 K (16%; +58 K) in 18 lowest reported temperatures of growth, against 47 K for guessing, and by 267 K (50%; +255 K) in 8 of decomposition, or 126 K (24%; +37 K) with graphite, against 86 K. Temperatures outside 50 to 650 °C count as those ends, and without graphite 9 of the 15 precursors didn't decompose below 650 °C. Most of the processes that grew the metal burn the ligands of Ru, Rh or Ir, and none confirms the model's growth from a chloride, or of a silicide or an aluminide.", "The model also missed our pass mark on published processes for Co, Cu, Ni, Pt, W and four nitrides, with no silicide or aluminide among them. They were listed beforehand, but the model was then changed after runs on closely related cycles, and a few weren't calculated. In rev-vdW-DF2 it grew the metal in 13 of 15 that did (7 if every adsorbate crowds every other, and 4 in RPBE), though two of those were only a Cu precursor's own decomposition. The count stayed at 13 until more of nitrogen's steps were added, which made it 14, but that came after these results had been seen, so the gain is no test. It grew the metal in just 2 of 12 more that had been set aside as poorer tests. It grew a conducting nitride in 2 of 10 that did, and only from 450 °C. Of 28 that gave an oxide, another nitride or nothing, it wrongly grew the conductor in 11 (4 with that crowding), and nothing in 14. With O₂ or O₃ as the only co-reactant, all 12 processes of Co, Cu, Ni and W really gave oxides, but it gave the metal in 7. It was off by a mean 122 K (23% of the absolute temperature; +89 K with its sign) in 11 lowest reported temperatures of growth, most of all on the nitrides, against 79 K for guessing their median. In 11 temperatures of decomposition, many only bounds and none on Cu or Ni, it was off by 264 K (51%; +264 K), or 135 K (26%; +84 K) with graphite, against 66 K. Those figures count as 650 °C the 2 that didn't grow below that, and the 7 that didn't decompose (1 with graphite).", "Against the tabulated enthalpies of 26 whole reactions of 12 precursors (halides, carbonyls and RuO₄), for each molecule of precursor, the mean absolute error was 1.57 eV (47% of the mean size) in rev-vdW-DF2, 1.59 (47%) in r²SCAN+rVV10, 1.94 (57%) in optB88-vdW and 1.76 (52%) in RPBE. Every one was too far uphill in every method, so the methods' spread doesn't show this error. VASP repeated three of them in all but RPBE, and was a further 0.05 to 0.36 eV uphill (2% to 13% of the error). In rev-vdW-DF2, 93 differences between them of over 0.3 eV (5.1 on average) were 15% off, and 95% had the right sign. So rev-vdW-DF2 missed our pass mark (0.5 eV and 15%). For 3 that burn two precursors' ligands, the mean absolute error was 5.53 eV (8.9% of the mean size) in rev-vdW-DF2, 4.46 (7.1%) in r²SCAN+rVV10, 5.67 (9.1%) in optB88-vdW and 4.88 (7.8%) in RPBE. So rev-vdW-DF2 missed our pass mark (the same).", "Against 15 barriers of small molecules on Ru, Rh, Ir and NiAl, derived from measurements (three are those of functionals that match molecular beams, one of them RPBE), the mean absolute error was 0.41 eV (46% of the mean size) in rev-vdW-DF2, 0.50 (55%) in r²SCAN+rVV10, 0.35 (39%) in optB88-vdW and 0.16 (18%) in RPBE. On average rev-vdW-DF2 put the 7 from the gas 0.56 eV (77%) too low, the 5 splittings on the surface 0.29 eV (31%) too low and the 3 recombinations 0.28 eV (22%) too high. In rev-vdW-DF2, 29 differences between them of over 0.2 eV (0.87 on average) were 58% off, and 86% had the right sign. So rev-vdW-DF2 missed our pass mark (0.2 eV and 25%, with differences under 50% off and 85% right in sign). RPBE met it. Trends between faces are barely tested. No measured case had a halogen, a precursor or a large ligand, or was on Mo or a silicide.", "Against 9 binding energies of H, O and small molecules on Ru, Rh and Ir, derived from measurements, the mean absolute error was 0.33 eV (29% of the mean size) in rev-vdW-DF2, 0.49 (43%) in r²SCAN+rVV10, 0.33 (29%) in optB88-vdW and 0.29 (25%) in RPBE. In rev-vdW-DF2, all of them were too strong. RPBE's error is mostly that of NH₃ and two alkanes, which it binds too weakly or not at all. In rev-vdW-DF2, 7 differences between them of over 0.2 eV (0.61 on average) were 25% off, and 100% had the right sign. So rev-vdW-DF2 missed our pass mark (0.2 eV and 25%, with differences under 50% off and 85% right in sign). Trends between faces are barely tested. No measured case had a halogen, a precursor or a large ligand, or was on Mo or a compound."], "this_network": {"fragments": 71, "steps": {"with a saddle": 104, "with an estimated top": 1, "dropped, since a fragment of theirs falls apart by itself": 2, "left out for want of a value": 1}, "layers": 16, "left_out": ["AlCl* + H* → Al* + HCl*"]}, "how_steps_are_given": "Each functional's list is the reaction energy and the barrier (electronic, in eV), and log10 of the rate constant per second at 200, 300 and 400 °C. All are for the bare face, and count from reactants that lie apart, so crowding changes them. A rate is the constant times each reactant's coverage, and a landing's is for one site at its dose's pressure. The bonds and the prefactor are rev-vdW-DF2's, and the prefactor goes with the electronic barrier at 300 °C. The lists of fastest steps rank only scissions, chosen transfers and desorption, and not additions or most other reverse steps, which may be faster.", "cycle": {"simulation": "rev-vdW-DF2's at 50 °C", "outcome": "unlimited growth, off the film's composition, with solid C favoured", "its last cycle's balance for each Ni atom, to two figures, without traces but with side reactions, which an endless supply of gas can make huge": "Ni(Me-amd)2(g) → Ni(s) + 2 CH3CHNCH3(g) + 2 HCN(g) + H2(g)", "doubt": "For its gases to leave at 50 °C, the model's crowding has to weaken their binding: CH3CHNCH3's by at least 1.2 eV and HCN's by at least 1.2 eV. On a real face they may stay, or react in another way.", "route": "One closed route along that cycle's net flows, for one unit of Ni. Others run beside it, so its net reaction needn't be the balance. On balance this route takes up no AlCl3 and H2.", "net": {"reaction": "Ni(Me-amd)2(g) → Ni(s) + 2 CH3CHNCH3(g) + 2 HCN(g) + H2(g)", "electronic energy, and free energy at 200, 300 and 400 °C with each gas at 1 bar, in eV": {"rev-vdW-DF2": [2.9, -0.43, -1.02, -1.61], "r²SCAN+rVV10": [3.29, -0.03, -0.63, -1.22], "optB88-vdW": [2.8, -0.52, -1.12, -1.7], "RPBE": [1.92, -1.4, -2.0, -2.59]}, "agreement": "The functionals agree on the sign at 300 °C, where they differ by up to 1.37 eV, or 115% of its mean size.", "by_other_methods": {"about": "Enthalpy at 298 K, partly from measurement. The gases and the solid's free atoms are in each method, in Gaussians, with rev-vdW-DF2's vibrations. The atoms condense by their elements' measured enthalpies of sublimation (CRC Handbook, 2000), and a compound forms from its elements in rev-vdW-DF2. It has no spin–orbit coupling, whose lowering of a heavy atom would put deposition further downhill. No rate or simulation uses it. Against the tabulated enthalpies of 12 reductions of gaseous halides and oxides by H₂, the mean absolute error was 0.46 eV (20% of the mean size) in ωB97M-V, 0.55 (23%) in ωB97M(2) and 0.35 (15%) in CCSD(T). So ωB97M-V missed our pass mark (0.5 eV and 15%). On the 26 reactions by which the slabs' methods were checked, the mean absolute error was 0.72 eV (21% of the mean size) in ωB97M-V, 0.85 (25%) in ωB97M(2) and 0.32 (9.4%) in CCSD(T). On the 3 that burn ligands, the mean absolute error was 1.68 eV (2.7% of the mean size) in ωB97M-V, 1.68 (2.7%) in ωB97M(2) and 0.32 (2.1%) in CCSD(T) (on the 1 that gave a value). No scored case had Rh or Ir. The double hybrid ωB97M(2) can break down on Ni and Co complexes: it gives 4.0 eV for Ni(CO)4 → Ni + 4 CO, over twice CCSD(T)'s 1.9. No scored case had Co.", "enthalpy_at_25_°C_eV": {"CCSD(T)": 2.19, "ωB97M-V": 1.89, "ωB97M(2)": 2.66}}}, "doses": [{"dose": "Ni(Me-amd)2", "sum": "Ni(Me-amd)2(g) → Ni(s) + 2 CH3CHNCH3(g) + 2 HCN(g) + H2(g)", "steps": [{"step": "Ni(Me-amd)2(g) → Ni(Me-amd)2*", "rev-vdW-DF2": [0.0, 3.7, 3.7, 3.7], "r²SCAN+rVV10": [-6.67, 0.0, 3.7, 3.7, 3.7], "optB88-vdW": [-6.45, 0.0, 3.7, 3.7, 3.7], "RPBE": [-3.64, 0.0, 3.7, 3.7, 3.7]}, {"step": "Ni(Me-amd)2* → Ni(Me-amd)* + Me-amd*", "rev-vdW-DF2": [10.8, 11.1, 11.4], "r²SCAN+rVV10": [-0.75, 0.27, 10.3, 10.7, 11.0], "optB88-vdW": [-1.07, 0.2, 11.0, 11.3, 11.5], "RPBE": [-0.96, 0.33, 9.7, 10.2, 10.5], "bonds_at_the_saddle": "Ni–C 2.43 Å", "log10_prefactor": 13.1}, {"step": "Ni(Me-amd)* → Ni(CH3NC(CH3)NCH2)* + H*", "rev-vdW-DF2": [-0.15, 7.9, 8.8, 9.5], "r²SCAN+rVV10": [-0.19, 0.5, 9.0, 9.7, 10.2], "optB88-vdW": [-0.19, 0.67, 7.2, 8.2, 8.9], "RPBE": [-0.29, 7.2, 8.2, 9.0], "bonds_at_the_saddle": "C–H 1.61 Å", "log10_prefactor": 14.0}, {"step": "Ni(CH3NC(CH3)NCH2)* → Ni* + CH3NC(CH3)NCH2*", "rev-vdW-DF2": [-0.29, 0.83, 4.5, 5.9, 6.9], "r²SCAN+rVV10": [-0.19, 0.96, 3.1, 4.7, 5.9], "optB88-vdW": [-0.33, 0.82, 4.6, 6.0, 7.0], "RPBE": [-0.46, 0.96, 3.0, 4.7, 5.9], "bonds_at_the_saddle": "Ni–C 2.70 Å", "log10_prefactor": 13.2}, {"step": "Ni* → Ni(s)", "reaction_energy_eV": {"rev-vdW-DF2": 0.21, "r²SCAN+rVV10": -0.05, "optB88-vdW": 0.28, "RPBE": 0.38}}, {"step": "Me-amd* → CH3CNCH3* + CH3N*", "times": "2", "rev-vdW-DF2": [-0.27, 0.28, 10.9, 11.4, 11.7], "r²SCAN+rVV10": [-0.2, 0.25, 11.2, 11.6, 11.9], "optB88-vdW": [-0.37, 0.26, 11.1, 11.5, 11.8], "RPBE": [-0.44, 0.2, 11.7, 12.1, 12.3], "bonds_at_the_saddle": "N–C 1.98 Å", "log10_prefactor": 13.8}, {"step": "CH3N* → CH2N* + H*", "times": "2", "rev-vdW-DF2": [-0.05, 0.36, 10.2, 10.7, 11.0], "r²SCAN+rVV10": [-0.11, 0.28, 11.1, 11.4, 11.6], "optB88-vdW": [-0.06, 0.41, 9.7, 10.2, 10.6], "RPBE": [0.09, 0.45, 9.3, 9.9, 10.3], "bonds_at_the_saddle": "C–H 1.63 Å", "log10_prefactor": 13.8}, {"step": "CH2N* → HCN* + H*", "times": "2", "rev-vdW-DF2": [0.68, 7.3, 8.3, 9.1], "r²SCAN+rVV10": [0.67, 7.4, 8.4, 9.1], "optB88-vdW": [-0.27, 0.67, 7.4, 8.4, 9.2], "RPBE": [-0.11, 0.72, 6.9, 8.0, 8.8], "bonds_at_the_saddle": "C–H 1.96 Å", "log10_prefactor": 14.3}, {"step": "CH3NC(CH3)NCH2* + H* → Me-amd*", "rev-vdW-DF2": [0.91, 2.9, 4.5, 5.6], "r²SCAN+rVV10": [0.31, 0.98, 2.1, 3.8, 5.1], "optB88-vdW": [0.21, 2.4, 4.1, 5.3], "RPBE": [0.39, 1.14, 0.4, 2.5, 3.9], "bonds_at_the_saddle": "C–H 1.66 Å", "log10_prefactor": 12.5}, {"step": "CH3CNCH3* + H* → CH3CHNCH3*", "times": "2", "rev-vdW-DF2": [0.19, 0.71, 5.8, 7.2, 8.1], "r²SCAN+rVV10": [0.14, 0.7, 5.9, 7.2, 8.2], "optB88-vdW": [0.25, 0.78, 5.1, 6.5, 7.6], "RPBE": [0.17, 0.61, 6.9, 8.0, 8.8], "bonds_at_the_saddle": "C–H 1.49 Å", "log10_prefactor": 13.4}, {"step": "CH3CHNCH3* → CH3CHNCH3(g)", "times": "2", "rev-vdW-DF2": [2.46, 2.46, -7.3, -2.9, 0.2], "r²SCAN+rVV10": [2.66, 2.66, -9.4, -4.6, -1.3], "optB88-vdW": [2.55, 2.55, -8.3, -3.7, -0.5], "RPBE": [1.4, 1.4, 3.9, 6.4, 8.1], "log10_prefactor": 18.7}, {"step": "HCN* → HCN(g)", "times": "2", "rev-vdW-DF2": [2.45, 2.45, -8.5, -4.0, -0.9], "r²SCAN+rVV10": [2.57, 2.57, -9.7, -5.0, -1.7], "optB88-vdW": [2.52, 2.52, -9.2, -4.6, -1.4], "RPBE": [1.72, 1.72, -0.7, 2.5, 4.6], "log10_prefactor": 17.5}, {"step": "2 H* → H2*", "rev-vdW-DF2": [1.0, 1.2, 0.7, 2.9, 4.5], "r²SCAN+rVV10": [1.13, 1.35, -0.9, 1.6, 3.4], "optB88-vdW": [1.07, 1.28, -0.2, 2.2, 3.9], "RPBE": [0.84, 1.16, 1.1, 3.3, 4.8], "bonds_at_the_saddle": "H–H 0.83 Å", "log10_prefactor": 13.5}, {"step": "H2* → H2(g)", "rev-vdW-DF2": [0.04, 0.04, 11.3, 11.2, 11.1], "r²SCAN+rVV10": [0.03, 0.03, 11.4, 11.3, 11.2], "optB88-vdW": [0.05, 0.05, 11.2, 11.1, 11.0], "RPBE": [0.0, 0.0, 11.7, 11.5, 11.4], "log10_prefactor": 11.5}]}]}, "competing_reactions": {"fastest_steps_of_each_reactant_and_ligand": {"Ni(Me-amd)2*": [{"step": "Ni(Me-amd)2* → Ni(Me-amd)* + Me-amd*", "values": "as above"}, {"step": "Ni(Me-amd)2* → Ni(CH3NC(CH3)NCH2)(Me-amd)* + H*", "rev-vdW-DF2": [4.2, 5.6, 6.7], "r²SCAN+rVV10": [-0.57, 1.0, 3.6, 5.1, 6.2], "optB88-vdW": [-0.7, 0.92, 4.5, 5.9, 6.9], "RPBE": [-0.67, 1.15, 2.1, 3.9, 5.2], "bonds_at_the_saddle": "C–H 1.63 Å", "log10_prefactor": 14.0}, {"step": "Ni(Me-amd)2* + H* → Ni(Me-amd)* + HMe-amd*", "rev-vdW-DF2": [-3.8, -0.9, 1.2], "r²SCAN+rVV10": [-0.56, 1.57, -4.0, -1.1, 1.0], "optB88-vdW": [-0.65, 1.66, -5.0, -1.8, 0.4], "RPBE": [-0.7, 1.58, -4.1, -1.1, 0.9], "bonds_at_the_saddle": "Ni–N 2.03 Å, N–H 1.45 Å", "log10_prefactor": 12.8}, {"step": "Ni(Me-amd)2* → Ni(Me-amd)2(g)", "rev-vdW-DF2": [-43.5, -31.8, -23.6], "r²SCAN+rVV10": [6.67, 6.67, -47.2, -34.9, -26.3], "optB88-vdW": [6.45, 6.45, -44.8, -32.9, -24.6], "RPBE": [3.64, 3.64, -15.0, -8.3, -3.6], "log10_prefactor": 23.8}], "AlCl3*": [{"step": "AlCl3* → AlCl2* + Cl*", "rev-vdW-DF2": [-0.01, 0.26, 10.3, 10.7, 11.1], "r²SCAN+rVV10": [0.01, 0.34, 9.5, 10.1, 10.5], "optB88-vdW": [0.01, 0.26, 10.3, 10.8, 11.2], "RPBE": [-0.06, 0.24, 10.5, 11.0, 11.3], "bonds_at_the_saddle": "Al–Cl 3.29 Å", "log10_prefactor": 13.1}, {"step": "AlCl3* → AlCl3(g)", "rev-vdW-DF2": [2.74, 2.74, -12.0, -7.1, -3.7], "r²SCAN+rVV10": [2.91, 2.91, -13.8, -8.6, -5.0], "optB88-vdW": [2.8, 2.8, -12.7, -7.7, -4.2], "RPBE": [1.88, 1.88, -2.9, 0.4, 2.7], "log10_prefactor": 17.0}], "H2*": [{"step": "H2* → H2(g)", "values": "as above"}, {"step": "H2* → 2 H*", "rev-vdW-DF2": [-1.0, 0.2, 8.2, 8.5, 8.6], "r²SCAN+rVV10": [-1.13, 7.9, 8.3, 8.5], "optB88-vdW": [-1.07, 8.0, 8.3, 8.5], "RPBE": [-0.84, 0.32, 6.9, 7.4, 7.7], "bonds_at_the_saddle": "H–H 0.83 Å", "log10_prefactor": 10.2}], "Me-amd*": [{"step": "Me-amd* → CH3CNCH3* + CH3N*", "values": "as above"}, {"step": "Me-amd* → CH3NC(CH3)NCH2* + H*", "rev-vdW-DF2": [0.69, 6.8, 7.8, 8.6], "r²SCAN+rVV10": [-0.31, 0.67, 6.9, 7.9, 8.7], "optB88-vdW": [-0.21, 0.74, 6.3, 7.4, 8.2], "RPBE": [-0.39, 0.75, 6.1, 7.3, 8.1], "bonds_at_the_saddle": "C–H 1.66 Å", "log10_prefactor": 13.9}]}, "the_precursor_alone": {"about": "One dose and purge of the precursor on the clean face at 400 °C, in rev-vdW-DF2's simulation.", "gases_given_off_less_taken_up_per_nm2": {"HCN(g)": 1100, "CH3CHNCH3(g)": 1100, "H2(g)": 910, "Ni(Me-amd)2(g)": -900, "CH3NC(CH3)NCH2(g)": 670, "CH3(g)": 0.16, "CH4(g)": 0.075}, "left_on_each_nm2": {"C*": 3.2, "Al(Me-amd)*": 0.42, "N*": 0.056}, "doubt": "For its gases to leave at 400 °C, the model's crowding has to weaken their binding: CH3NC(CH3)NCH2's by at least 1.4 eV. On a real face they may stay, or react in another way.", "one_of_its_routes": "Ni(Me-amd)2(g) → Ni(s) + CH3NC(CH3)NCH2(g) + CH3CHNCH3(g) + HCN(g) + H2(g)", "steps": [{"step": "Ni(Me-amd)2(g) → Ni(Me-amd)2*", "values": "as above"}, {"step": "Ni(Me-amd)2* → Ni(Me-amd)* + Me-amd*", "values": "as above"}, {"step": "Ni(Me-amd)* → Ni(CH3NC(CH3)NCH2)* + H*", "values": "as above"}, {"step": "Ni(CH3NC(CH3)NCH2)* → Ni* + CH3NC(CH3)NCH2*", "values": "as above"}, {"step": "Me-amd* → CH3CNCH3* + CH3N*", "values": "as above"}, {"step": "CH3NC(CH3)NCH2* → CH3NC(CH3)NCH2(g)", "rev-vdW-DF2": [4.25, 4.25, -24.7, -17.0, -11.6], "r²SCAN+rVV10": [4.57, 4.57, -28.1, -19.8, -14.0], "optB88-vdW": [4.35, 4.35, -25.7, -17.8, -12.3], "RPBE": [3.0, 3.0, -11.4, -6.0, -2.2], "log10_prefactor": 20.4}, {"step": "CH3N* → CH2N* + H*", "values": "as above"}, {"step": "CH2N* → HCN* + H*", "values": "as above"}, {"step": "CH3CNCH3* + H* → CH3CHNCH3*", "values": "as above"}, {"step": "CH3CHNCH3* → CH3CHNCH3(g)", "values": "as above"}, {"step": "HCN* → HCN(g)", "values": "as above"}, {"step": "2 H* → H2*", "values": "as above"}, {"step": "H2* → H2(g)", "values": "as above"}, {"step": "Ni* → Ni(s)", "values": "as above"}]}, "by_thermodynamics": {"about": "Each reactant's most favourable overall reaction by itself or with the film, whatever its rate, among the calculated solids and this network's gases, by rev-vdW-DF2's free energy at 300 °C.", "Ni(Me-amd)2": {"reaction": "23/2 NiAl(s) + Ni(Me-amd)2(g) → 5/2 Ni5Al3(s) + 4 AlN(s) + 7/2 C(s) + 9/2 CH4(g)", "electronic energy, and free energy at 200, 300 and 400 °C with each gas at 1 bar, in eV": {"rev-vdW-DF2": [-12.3, -13.9, -14.15, -14.4], "r²SCAN+rVV10": [-12.71, -14.31, -14.57, -14.81], "optB88-vdW": [-13.36, -14.96, -15.22, -15.46], "RPBE": [-10.34, -11.93, -12.19, -12.44]}, "agreement": "The functionals agree on the sign at 300 °C, where they differ by up to 3.03 eV, or 22% of its mean size."}, "AlCl3": {"reaction": "AlCl3(g) → 1/2 [AlCl3]2(g)", "electronic energy, and free energy at 200, 300 and 400 °C with each gas at 1 bar, in eV": {"rev-vdW-DF2": [-0.63, -0.14, -0.06], "r²SCAN+rVV10": [-0.72, -0.3, -0.23, -0.15], "optB88-vdW": [-0.65, -0.24, -0.16, -0.08], "RPBE": [-0.46, -0.05, 0.03, 0.11]}}, "H2": "none"}, "decomposition_in_the_gas": {"method": "Single points in Gaussian bases in our DFT code, on PBE0-D3(BJ) structures, for the single steps that a search with the learned potential OrbMol-v2 found likeliest. Saddles have transition-state theory's rates, and bonds that break without one a ceiling, from rejoining at every collision. The rates are for 10 Pa of the vapour in 100 Pa of N2, and are forward ones alone, so less is lost where the products rejoin. Surfaces, chains and routes of several steps aren't counted, and can be far faster. Against 5 measured rates of silanes' and aluminium alkyls' eliminations at high pressure, the rates were off by a mean factor of 18.1 in ωB97M-V, 19.8 in PBE0-D3(BJ) and 86.0 in r²SCAN-D4. As free-energy barriers, in ωB97M-V, 8 differences between them of over 0.2 eV (0.68 on average) were 29% off, and 100% had the right sign. So ωB97M-V missed our pass mark (tenfold, with differences under 50% off and 85% right in sign). No transition metal's rate was checked, nor the slowing at low pressure. These rates aren't in the simulation.", "Ni(Me-amd)2": {"fastest_at_400_°C": "Ni(Me-amd)2 → NiH(Me-amd) + CH3NC(CH3)NCH2", "doubts": ["Some of these results are doubtful; see the notes after them."], "log10 of a ceiling on the calculated channels' forward rate per second at 200, 300 and 400 °C": {"ωB97M-V": [-7.4, -2.3, 1.3], "PBE0-D3(BJ)": [-8.8, -3.4, 0.4], "r²SCAN-D4": [-7.5, -3.5, -0.3], "ωB97M(2)": [-10.5, -4.7, -1.8], "CCSD(T)": [-9.3, -5.1, -1.8]}, "notes_on_the_results": {"doubts": ["The fastest channel, Ni(Me-amd)2 → NiH(Me-amd) + CH3NC(CH3)NCH2, needs a change of spin, so its real rate may be lower by many powers of ten.", "ωB97M-V's energy of Ni(Me-amd)2 → NiH(Me-amd) + CH3NC(CH3)NCH2 is 43 kJ/mol below CCSD(T)'s 326 (both electronic), so the main value is unsure.", "The energy of Ni(Me-amd)2 → NiH(Me-amd) + CH3NC(CH3)NCH2 by ωB97M(2) lies 43 kJ/mol outside the other functionals' 283 to 305 (all electronic). Either side may be wrong."]}}, "AlCl3": {"fastest_at_400_°C": "AlCl3 → AlCl2 + Cl", "log10 of a ceiling on the calculated channels' forward rate per second at 200, 300 and 400 °C": {"ωB97M-V": [-40.4, -30.4, -24.0], "PBE0-D3(BJ)": [-38.6, -28.8, -22.6], "r²SCAN-D4": [-38.8, -29.1, -22.9], "ωB97M(2)": [-39.3, -29.6, -23.4], "CCSD(T)": [-39.3, -29.6, -23.4]}, "notes_on_the_results": {"doubts": ["The splitting of Al2Cl6 isn't counted as decomposition. In ωB97M-V, 0.134% of the formula units in 10 Pa are single AlCl3 at 100 °C, and 99.8% at 400 °C. The total lacks their reactions with each other, and the oligomers' own channels."]}}, "H2": {"fastest_at_400_°C": "H2 → 2 H", "log10 of a ceiling on the calculated channels' forward rate per second at 200, 300 and 400 °C": {"ωB97M-V": [-39.8, -31.6, -25.8], "PBE0-D3(BJ)": [-38.0, -30.1, -24.5], "r²SCAN-D4": [-39.4, -31.3, -25.6], "ωB97M(2)": [-39.8, -31.6, -25.8], "CCSD(T)": [-40.2, -31.9, -26.1]}}}}, "simulated_growth": {"about": "Simulated every 25 °C. Growth is the metal's atoms a nm² in the last cycle, and counts from 0.15. It's unlimited, as in chemical vapour deposition, if it's over 30 or if a dose of the precursor by itself still deposits over a quarter as much after 200 to 1,900 s of it, on the shared steps, which lack any traps or routes that this cycle's add. That deposit may then still be changing, by tenfold or more. What one reactant deposits otherwise is named at about that share, and etching is a net loss of the metal. Such rates assume an endless supply of gas. Self-limited growth needn't be saturated, since the cycle may clear the residues that stop a reactant by itself. A window is where growth is self-limited, the metal's share of the deposit is within 9 at.% of the film's, the precursor doesn't go on depositing with its residues, and no foreign solid is named. One is named only if it's favoured at the end of every dose (in unlimited growth, of the precursor's), among the elements and the incomplete set of compounds, nearly all binary, that were calculated. The face also has to hold over one atom a nm² of each of its foreign elements, even if only in whole ligands, so a solid may be favoured within a window too. Of several, the one that gains most for each of its atoms is named, though another may be more stable. Where the cycles swing, and no solid passes that test in all of them, one that passes it in over half of them is named. Wherever growth passed those tests as self-limited, up to five cycles were also run with the precursor's dose 100 times as long, and likewise with that of any co-reactant with Al or Zn. The precursor's part of a deposit is its metal, and that co-reactant's is all the rest. Unless that part was then under 4.5 atoms a nm², or under 7.5 times the usual growth, whole runs followed with the dose 10 and 100 times as long, and one that swings gives its mean. A rise from one length to the next is steep if each usual dose's length adds over 0.15 atoms a nm², and over a quarter of the usual growth. Growth doesn't count as self-limited where that part passes 45 atoms a nm² (80 for the precursor on a metal, with a co-reactant of Si or B, or with one of Al or Zn where the precursor alone deposits under 0.15) with or after a steep rise, even if it then levels off. Where the hundredfold dose gave under 45, but over 13.5 and over 22.5 times the usual growth, a dose 1,000 times as long was run too, which counts only if its own rise is steep. All those runs start from the clean face, which a longer dose can poison sooner, so a rise can be missed. The amounts are given up to 400 °C, and not for the further runs. All four functionals put every checked deposition from a halide, a carbonyl or RuO4 too far uphill, by about half of its enthalpy's mean size, so a lack of growth, or etching, may be false even where they agree.", "doubt": "Any metal from the precursor by itself grows at this compound face's rates, though it would soon cover the face, so such growth may be false. As the precursor lands, a ligand already lets go of much of its hold on the metal, so its binding includes that, and its first barriers aren't those of the whole molecule. Whether a search finds such a form is partly chance, and can make similar precursors' binding differ by over 2 eV. The precursor's carbon has no sink in the model's main runs, so any that stays shuts the face, and limits the growth by assumption. A lack of deposition by the precursor alone, or a window's upper end, is therefore no sign that it's stable. In the other limit, if its carbon can also become graphite with no barrier, which may be too easy, the precursor alone first goes on depositing at 50 °C in rev-vdW-DF2. Only bare C atoms and chains become graphite, so any other fragments can jam the face, and delay that by over 100 K. Growth counts as self-limited at 425 to 475 °C in rev-vdW-DF2; 250 to 500 °C in r²SCAN+rVV10; 400 to 475 °C in optB88-vdW, though it's unlimited at a lower temperature. Only thresholds tell the two apart, so it may still rise in step with the dose.", "rev-vdW-DF2": {"°C": [100, 200, 250, 300, 400], "Ni in a cycle": [230, 31], "Al in a cycle": [0, 0.39, 0.56, 0.8, 1.1], "Ni from the precursor alone, with no sink for its carbon": [0, 0, 0.32], "the same if its residues can form solids": [0.022, 0.021, 0.19], "Ni from the precursor alone, if its residues can form solids, and its carbon graphite, with no barrier": [0.022, 0.021, 0.19], "still_changing_in_the_last_cycle": "125 to 200, 250, 500 to 525 and 575 to 625 °C", "where_the_layer_swings_from_cycle_to_cycle_so_that_the_last_ones'_mean_is_given": "550 °C"}, "r²SCAN+rVV10": {"°C": [100, 200, 250, 300, 400], "Ni in a cycle": [1.6], "Al in a cycle": [0, 0.0051, 0.029, 0.2, 0.43], "Ni from the precursor alone, with no sink for its carbon": [0.024, 0.0054, 0.0076], "the same if its residues can form solids": [0.02, 0.018, 0.0056], "Ni from the precursor alone, if its residues can form solids, and its carbon graphite, with no barrier": [0.02, 0.018, 0.0056], "atoms a nm² in a cycle with longer doses of Ni(Me-amd)2": {"250 °C, where a longer dose's amounts are still changing": {"times as long": [1, 100], "Ni": [18, 15], "Al": [0.099, 0.096]}, "325 °C": {"times as long": [1, 100], "Ni": [4.3, 5.2], "Al": [0.26, 0.25, 0.25]}, "375 °C": {"times as long": [1, 100], "Ni": [0.96, 1.2, 1.7], "Al": [0.4, 0.45]}, "400 °C": {"times as long": [1, 100], "Ni": [0.85, 1.3], "Al": [0.43, 0.44, 0.46]}}, "C left in broken ligands by its first dose": [8.4], "at_75_°C_where_the_cycles_give_no_growth": {"most_limiting_step": "None was found within a few cycles, but making Ni(CH3NC(CH3)NCH2)(Me-amd)* → Ni(Me-amd)* + CH3NC(CH3)NCH2* ten times faster both ways helps later. Over the last 20 of 200 more cycles the mean growth is 0.059 with that haste, and 0.024 without. No other step was followed so long."}}, "optB88-vdW": {"°C": [100, 200, 250, 300, 400], "Ni in a cycle": [1200, 220, 26], "Al in a cycle": [0, 0.0097, 0.11, 0.28, 0.48, 0.75, 0.97], "Ni from the precursor alone, with no sink for its carbon": [0.39, 0.014, 0, 0], "the same if its residues can form solids": [0.016, 0.013, 0.023], "Ni from the precursor alone, if its residues can form solids, and its carbon graphite, with no barrier": [220, 0.016, 0.017, 0.37], "still_changing_in_the_last_cycle": "75, 125 to 200, 375, 450 to 475 and 575 to 600 °C", "C left in broken ligands by its first dose": [6.6]}, "RPBE": {"outcomes": {"75 to 275 °C": "unlimited growth, off the film's composition, with solid C favoured", "300 to 475 °C": "unlimited growth, off the film's composition", "500 to 550 °C": "unlimited growth, off the film's composition, with solid C favoured", "575 to 650 °C": "unlimited growth, off the film's composition, with solid C favoured; the precursor by itself deposits more if its residues can form Ni3C (which is unstable to its elements at 300 °C, and so stands for an impure film)"}, "°C": [100, 200, 250, 300, 400], "Ni in a cycle": [4.9, 68, 760, 2700, 2300], "Al in a cycle": [0, 0.0056, 0.43, 0.65, 0.65, 0.61], "Ni from the precursor alone, with no sink for its carbon": [3.0, 70, 54, 890], "Ni from the precursor alone, if its residues can form solids, and its carbon graphite, with no barrier": [3.0, 70, 16], "still_changing_in_the_last_cycle": "200 to 400 °C", "C left in broken ligands by its first dose": [6.3, 2.2, 2.1, 2.5, 4.6, 3.4], "at_50_°C_where_the_cycles_give_no_growth": {"most_limiting_step": "CH2N* → HCN* + H*, in the dose and purge of Ni(Me-amd)2. Its barrier on the bare face is 0.72 eV. Made ten times faster both ways, it raises the growth a few cycles later from 0.1 to 0.24, the most of 9 tried that pile up no residue. Over the last 20 of 200 more cycles the mean growth is 0.24 with that haste, and 0.1 without."}}, "rev-vdW-DF2, if every adsorbate crowds every other": {"50 °C": "no growth of NiAl, with solid AlN favoured", "75 to 125 °C": "no growth of NiAl, with solid C favoured", "200 to 250 °C": "unlimited growth, off the film's composition, with solid C favoured", "275 to 300 °C": "self-limited growth, off the film's composition, with solid C favoured", "325 to 350 °C": "self-limited growth, off the film's composition, with solid AlN favoured", "375 °C": "no growth of NiAl, with solid AlN favoured", "400 to 525 °C": "self-limited growth, off the film's composition, with solid AlN favoured", "550 to 575 °C": "unlimited growth, off the film's composition, with solid AlN favoured", "600 to 650 °C": "unlimited growth, off the film's composition"}}, "one_simulated_cycle": {"about": "Cycle 100 of rev-vdW-DF2's simulation at 50 °C, on each nm². Only the largest amounts are given.", "doses": [{"dose": "Ni(Me-amd)2", "gases_given_off_less_taken_up": {"HCN(g)": 0.28, "CH3CHNCH3(g)": 0.26, "H2(g)": 0.18}, "left_after_its_purge": {"CH3NH*": 6.5, "H*": 6.0, "CHNH*": 0.3, "Ni(CH3NC(CH3)NCH2)(Me-amd)*": 0.15}, "change_in_solids": {"Ni(s)": 0.15}}, {"dose": "AlCl3", "gases_given_off_less_taken_up": {"H2(g)": 0.19, "HCN(g)": 0.15, "CH3CHNCH3(g)": 0.13}, "left_after_its_purge": {"CH3NH*": 6.5, "CHNH*": 0.3, "Ni(CH3NC(CH3)NCH2)(Me-amd)*": 0.11}, "change_in_solids": {"Ni(s)": 0.045}}, {"dose": "H2", "gases_given_off_less_taken_up": {"H2(g)": -0.14, "CH3CHNCH3(g)": 0.068, "HCN(g)": 0.029}, "left_after_its_purge": {"CH3NH*": 6.5, "H*": 6.0, "CHNH*": 0.3, "Ni(CH3NC(CH3)NCH2)(Me-amd)*": 0.074}, "change_in_solids": {"Ni(s)": 0.031}}]}, "simulated_window_up_to_400_°C": {"rev-vdW-DF2": "none", "r²SCAN+rVV10": "none", "optB88-vdW": "none", "RPBE": "none", "agreement": "No functional has one.", "rev-vdW-DF2, if every adsorbate crowds every other": "none", "rev-vdW-DF2, if the steps whose tops weren't found have no barrier": "none", "rev-vdW-DF2, if a metal atom can join or leave the film with one halogen, as at a kink": "none", "self-limited growth, without the window's other conditions": {"rev-vdW-DF2": "none", "r²SCAN+rVV10": "250 to 400 °C", "optB88-vdW": "400 °C", "RPBE": "none"}}}